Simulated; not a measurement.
{"material": "amorphous SiO₂/largely crystalline HfO₂ with an oxide layer of 75% Gd and 25% B", "family": "dipole layers between amorphous silica and largely crystalline hafnia", "design": {"dopant": "B", "codopant": "Gd", "share": 75}, "added_cations_1e14_per_cm2": {"B": 1.81, "Gd": 5.44}, "method": "Learned potentials made this structure. NEP89 quenched the two films, and PET-MAD relaxed them, and then, with every mass set to 25 u, melted the middle of the stack at 5000 K, held it at 3200 K for 4.5 ps, cooled it to 1400 K in 9 ps and then to 100 K, and relaxed it. r²SCAN in VASP at 420 eV (PAW, Γ point, dipole correction) then relaxed it for up to 12 steps, towards 0.12 eV/Å. Atoms tagged 0 stayed where the potentials put them, and those tagged 2 moved as one body. A threshold shift is the vacuum step of a blank, which is the same stack with a layer of HfO₂, less this stack's. The learned potential is poor for open 4f shells, so it melted Y in place of Gd, and only the DFT relaxation tells the two apart. There Gd is trivalent, with its 4f electrons held in the core, so their levels are left out of the gap. Our DFT code has no PAW file of Eu, Gd or Yb with 4f in the core, so VASP calculated these cells. The undoped ones are our DFT code's.", "check_against_measurements": "This method missed its check: for six elements, differences between mean shifts were 0.32 V off, where 0.25 was allowed and predicting no change gives 0.44. That supports a large change's direction, and not its size. The other quantities are unchecked. No measured shift was compared for B. Measured with Gd alone, in other stacks: about −0.35 V from a cap of unknown dose, though +0.11 V without the gate's silicon overlayer (Caraveo-Frescas et al., Applied Physics Letters, 2012).", "limits": "There is no silicon channel, gate metal or fixed charge, and the layer was put at the interface by hand. The potentials have no explicit long-range electrostatics. PET-MAD's energies favour large dipoles more than r²SCAN's do, so it probably exaggerates differences between layers. The slab's free faces can set its gap. The melt's height is fixed by an assumed volume for each oxide, which the added thickness mostly repeats.", "note": "This is one small glass. Its step scatters from glass to glass by 0.6 to 1.2 V, depending on the layer, so only the mean of many is a prediction. A state's shares are of its weight inside VASP's PAW spheres, and another division would give other shares.", "zero_of_the_shifts": "The blank only adds HfO₂ to HfO₂, which should shift nothing, yet its vacuum step lies 0.26 ± 0.05 V from that of the stack with no layer, for an unknown cause. So the zero of these shifts is unsure by about that much, and those from the blank were mostly more negative than the measured ones.", "threshold_shift_of_all_cells_V": {"mean": -0.361, "standard_error": 0.087, "cells": 128, "mean_from_the_stack_with_no_layer": -0.096}, "r2SCAN": {"vacuum_step_hafnia_less_silica_eV": -2.279, "slab_gap_eV": 4.086, "highest_filled_state_shares": {"Si": 0.01, "O": 0.96, "Hf": 0.01, "B": 0.0, "Gd": 0.03}, "lowest_empty_state_shares": {"Si": 0.0, "O": 0.13, "Hf": 0.86, "B": 0.0, "Gd": 0.01}, "threshold_shift_V": 0.906, "largest_force_left_eV_per_angstrom": 0.074, "dopants": {"B": {"effective_coordination_number": 3.4, "oxygen_bond_angstrom": 1.418, "share_of_its_oxygens_on_Si": 0.29, "share_of_its_oxygens_on_Hf": 0.57}, "Gd": {"effective_coordination_number": 4.92, "oxygen_bond_angstrom": 2.257, "share_of_its_oxygens_on_Si": 0.46, "share_of_its_oxygens_on_Hf": 0.64}}, "Si_O_Si_bridges": 42, "oxygens_on_one_Si": 12, "O_O_bonds": 0}, "structure_from_the_learned_potentials": {"cell_angstrom": [10.5, 10.5, 29.0], "elements": "Si Si Si O Si O Si O O O O Si Si Si Si O O Si O Si Si O O Si O Si O O Si O O Si O Si O Si Si O Si Si Si O O O O O O O O Si O O O O Si O O O O O O O O O O O O O O O O O O Hf Hf O O O O O O O O O Hf O O O O O O O O Hf O O O Hf O Hf O O Hf O Hf Hf Hf O O O Hf O O Hf Hf O O Hf O O Hf Hf O O O Hf Hf O O Hf Hf O Hf O O O O Hf Hf O O Hf O O B Gd O O O O O O Gd Gd O O Gd Gd B O O O O Gd", "tags": "10111100011101110101110110100110100001000111000001010100100100000101011121111211211122212221211122121122112222222211222211212111121121211212122111111111111111111111", "positions_angstrom": [[5.776, 5.892, 12.876], [4.583, 10.281, 6.111], [4.381, 7.187, 10.444], [2.199, 9.949, 11.785], [9.792, 10.145, 14.316], [8.436, 3.761, 10.043], [7.96, 3.932, 8.497], [3.571, 0.845, 5.354], [2.392, 4.998, 7.616], [4.661, 0.711, 11.183], [5.754, 6.863, 9.644], [8.704, 6.182, 11.944], [2.43, 1.911, 5.87], [3.442, 10.2, 10.804], [5.071, 2.206, 10.61], [2.78, 0.57, 9.613], [4.439, 0.126, 7.714], [3.826, 3.602, 13.069], [9.932, 1.533, 7.37], [8.251, 2.295, 10.788], [0.843, 9.019, 11.821], [4.694, 6.682, 11.974], [4.771, 2.489, 8.892], [5.424, 6.496, 15.756], [6.623, 2.278, 10.933], [3.667, 1.329, 8.516], [3.156, 6.428, 9.724], [2.744, 3.464, 5.442], [8.448, 7.494, 6.668], [1.291, 7.599, 12.394], [6.203, 7.509, 16.767], [3.612, 7.319, 6.398], [7.162, 5.602, 12.123], [7.721, 10.218, 5.93], [0.664, 5.128, 5.75], [2.115, 6.365, 8.447], [6.062, 6.389, 8.137], [10.432, 9.891, 12.872], [2.249, 4.91, 5.991], [8.604, 1.15, 8.223], [9.87, 1.815, 5.766], [3.907, 2.445, 14.221], [0.113, 8.751, 10.34], [8.927, 6.699, 10.41], [9.361, 3.34, 5.428], [0.924, 1.578, 5.301], [7.606, 2.42, 8.039], [9.434, 7.773, 7.946], [8.337, 8.736, 5.628], [10.012, 7.477, 9.466], [4.711, 6.505, 7.277], [8.133, 9.914, 14.076], [7.852, 10.403, 7.542], [5.757, 10.179, 14.589], [9.651, 4.77, 6.172], [9.295, 4.494, 7.745], [0.685, 6.414, 9.147], [6.132, 10.405, 5.585], [3.072, 6.178, 5.342], [9.003, 2.162, 12.159], [4.128, 8.732, 5.812], [7.008, 7.414, 7.362], [8.808, 6.131, 5.838], [6.715, 4.896, 8.126], [2.352, 7.602, 7.408], [3.838, 6.355, 15.554], [8.712, 0.802, 5.186], [0.344, 3.679, 15.587], [2.51, 1.845, 7.498], [8.788, 1.066, 9.819], [8.838, 7.41, 12.979], [4.163, 3.221, 11.51], [8.667, 1.7, 23.74], [3.361, 6.994, 19.53], [0.342, 0.033, 19.582], [3.913, 3.436, 18.494], [4.615, 8.719, 20.04], [8.636, 3.451, 21.786], [10.072, 1.117, 14.994], [8.768, 5.286, 18.021], [0.982, 8.686, 23.814], [2.925, 7.377, 17.568], [5.034, 5.978, 19.38], [1.469, 6.88, 15.756], [4.791, 5.188, 22.27], [8.67, 8.693, 23.75], [8.634, 10.44, 21.794], [7.411, 10.124, 16.287], [5.911, 3.442, 21.974], [3.421, 1.693, 23.752], [8.639, 6.95, 21.784], [7.515, 7.454, 19.012], [0.666, 6.945, 21.984], [2.327, 3.476, 19.624], [5.824, 5.087, 16.524], [9.896, 5.133, 20.218], [3.422, 8.684, 23.74], [7.38, 6.942, 23.366], [4.65, 1.528, 20.239], [10.047, 5.197, 22.271], [0.249, 0.062, 17.617], [6.987, 3.796, 19.113], [7.375, 3.446, 23.366], [3.387, 6.922, 21.792], [5.64, 2.305, 18.754], [3.488, 10.424, 19.614], [10.047, 8.692, 22.283], [3.381, 10.445, 21.795], [3.382, 3.433, 21.786], [3.42, 5.18, 23.746], [10.047, 1.694, 22.278], [0.98, 1.694, 23.808], [0.977, 5.194, 23.804], [7.378, 10.444, 23.374], [6.68, 5.71, 18.274], [7.647, 2.719, 14.931], [0.659, 3.444, 21.988], [2.131, 10.44, 23.383], [6.231, 8.69, 23.798], [0.66, 10.441, 22.0], [9.103, 3.451, 19.347], [7.564, 1.676, 16.503], [6.226, 5.193, 23.795], [2.505, 2.018, 16.567], [8.667, 5.201, 23.737], [0.17, 5.347, 16.86], [9.369, 6.959, 19.524], [0.071, 7.177, 17.95], [9.959, 8.786, 20.153], [2.13, 6.936, 23.377], [0.559, 2.015, 16.678], [2.266, 5.41, 19.904], [4.79, 1.694, 22.276], [1.959, 9.173, 19.131], [6.228, 1.699, 23.799], [9.846, 1.721, 20.138], [0.64, 3.53, 18.386], [4.798, 8.688, 22.273], [1.253, 8.738, 16.885], [5.906, 10.443, 21.989], [10.148, 8.953, 15.403], [2.131, 3.44, 23.375], [5.912, 6.938, 21.975], [9.079, 2.465, 17.512], [7.025, 10.097, 14.902], [9.35, 3.27, 13.872], [4.533, 0.027, 17.918], [2.451, 9.682, 15.774], [5.592, 2.234, 16.72], [6.164, 6.738, 14.3], [9.572, 5.888, 15.301], [1.96, 1.334, 19.72], [3.999, 0.586, 15.577], [8.37, 7.585, 14.969], [5.099, 4.58, 13.526], [2.31, 5.115, 16.949], [3.864, 3.76, 16.147], [0.987, 5.994, 13.617], [2.677, 6.428, 16.476], [9.751, 5.06, 12.512], [7.076, 0.916, 18.593], [4.11, 8.775, 10.444], [2.477, 4.447, 13.299], [6.384, 9.356, 18.286]]}, "structure_after_r2SCAN": {"cell_angstrom": [10.5, 10.5, 29.0], "elements": "Si Si Si O Si O Si O O O O Si Si Si Si O O Si O Si Si O O Si O Si O O Si O O Si O Si O Si Si O Si Si Si O O O O O O O O Si O O O O Si O O O O O O O O O O O O O O O O O O Hf Hf O O O O O O O O O Hf O O O O O O O O Hf O O O Hf O Hf O O Hf O Hf Hf Hf O O O Hf O O Hf Hf O O Hf O O Hf Hf O O O Hf Hf O O Hf Hf O Hf O O O O Hf Hf O O Hf O O B Gd O O O O O O Gd Gd O O Gd Gd B O O O O Gd", "tags": "10111100011101110101110110100110100001000111000001010100100100000101011121111211211122212221211122121122112222222211222211212111121121211212122111111111111111111111", "positions_angstrom": [[5.732, 5.888, 12.803], [4.583, 10.281, 6.111], [4.37, 7.225, 10.412], [2.145, 10.041, 11.776], [9.631, 10.308, 14.175], [8.428, 3.758, 10.044], [7.96, 3.932, 8.497], [3.571, 0.845, 5.354], [2.392, 4.998, 7.616], [4.626, 0.748, 11.188], [5.753, 6.905, 9.633], [8.62, 6.269, 11.842], [2.43, 1.911, 5.87], [3.411, 10.233, 10.807], [5.074, 2.216, 10.572], [2.759, 0.575, 9.596], [4.439, 0.126, 7.714], [3.797, 3.614, 12.931], [9.932, 1.533, 7.37], [8.241, 2.289, 10.782], [0.777, 9.13, 11.762], [4.65, 6.69, 11.93], [4.771, 2.489, 8.892], [5.26, 6.632, 15.61], [6.615, 2.274, 10.929], [3.667, 1.329, 8.516], [3.168, 6.432, 9.704], [2.744, 3.464, 5.442], [8.448, 7.494, 6.668], [1.221, 7.712, 12.334], [6.06, 7.642, 16.613], [3.612, 7.319, 6.398], [7.126, 5.568, 12.07], [7.721, 10.218, 5.93], [0.664, 5.128, 5.75], [2.115, 6.365, 8.447], [6.062, 6.389, 8.137], [10.342, 10.013, 12.779], [2.249, 4.91, 5.991], [8.604, 1.15, 8.223], [9.87, 1.815, 5.766], [3.828, 2.417, 14.024], [0.064, 8.819, 10.29], [8.853, 6.755, 10.316], [9.361, 3.34, 5.428], [0.924, 1.578, 5.301], [7.606, 2.42, 8.039], [9.434, 7.773, 7.946], [8.337, 8.736, 5.628], [10.005, 7.511, 9.442], [4.711, 6.505, 7.277], [7.994, 10.068, 13.899], [7.852, 10.403, 7.542], [5.589, 10.116, 14.346], [9.651, 4.77, 6.172], [9.295, 4.494, 7.745], [0.696, 6.448, 9.178], [6.132, 10.405, 5.585], [3.072, 6.178, 5.342], [8.978, 2.187, 12.167], [4.128, 8.732, 5.812], [7.008, 7.414, 7.362], [8.808, 6.131, 5.838], [6.715, 4.896, 8.126], [2.352, 7.602, 7.408], [3.678, 6.58, 15.362], [8.712, 0.802, 5.186], [0.284, 3.826, 15.425], [2.51, 1.845, 7.498], [8.791, 1.066, 9.82], [8.647, 7.527, 12.846], [4.146, 3.285, 11.385], [8.512, 1.89, 23.481], [3.193, 7.174, 19.327], [0.196, 0.209, 19.389], [3.741, 3.596, 18.295], [4.442, 8.904, 19.828], [8.482, 3.641, 21.526], [9.879, 1.269, 14.892], [8.599, 5.47, 17.816], [0.827, 8.876, 23.554], [2.763, 7.572, 17.386], [4.859, 6.143, 19.214], [1.289, 7.045, 15.6], [4.636, 5.379, 22.011], [8.515, 8.883, 23.49], [8.479, 10.63, 21.534], [7.199, 10.292, 16.083], [5.756, 3.632, 21.714], [3.266, 1.883, 23.493], [8.485, 7.141, 21.525], [7.35, 7.604, 18.847], [0.512, 7.135, 21.725], [2.158, 3.662, 19.4], [5.606, 5.231, 16.41], [9.738, 5.308, 19.983], [3.267, 8.874, 23.481], [7.226, 7.132, 23.107], [4.526, 1.677, 19.999], [9.892, 5.387, 22.012], [0.081, 0.236, 17.445], [6.832, 3.986, 18.914], [7.22, 3.636, 23.107], [3.233, 7.112, 21.533], [5.48, 2.522, 18.53], [3.33, 10.612, 19.374], [9.892, 8.882, 22.024], [3.226, 10.636, 21.536], [3.227, 3.623, 21.527], [3.265, 5.37, 23.487], [9.892, 1.884, 22.019], [0.825, 1.885, 23.549], [0.822, 5.385, 23.545], [7.223, 10.634, 23.115], [6.509, 5.888, 18.108], [7.437, 2.904, 14.771], [0.504, 3.634, 21.728], [1.977, 10.63, 23.124], [6.076, 8.88, 23.538], [0.505, 10.632, 21.741], [8.933, 3.631, 19.106], [7.407, 1.827, 16.305], [6.071, 5.383, 23.536], [2.343, 2.126, 16.392], [8.512, 5.391, 23.478], [0.036, 5.494, 16.69], [9.204, 7.13, 19.31], [-0.102, 7.346, 17.744], [9.796, 8.964, 19.918], [1.975, 7.126, 23.118], [0.409, 2.166, 16.51], [2.108, 5.589, 19.691], [4.635, 1.884, 22.017], [1.796, 9.359, 18.96], [6.073, 1.889, 23.54], [9.712, 1.915, 19.9], [0.475, 3.726, 18.17], [4.643, 8.878, 22.014], [1.056, 8.897, 16.712], [5.751, 10.633, 21.73], [9.958, 9.124, 15.29], [1.976, 3.63, 23.116], [5.758, 7.129, 21.716], [8.917, 2.658, 17.293], [6.851, 10.188, 14.684], [9.189, 3.503, 13.78], [4.37, 0.163, 17.694], [2.225, 9.804, 15.568], [5.438, 2.381, 16.525], [6.073, 6.777, 14.19], [9.433, 5.945, 15.114], [1.816, 1.524, 19.494], [3.863, 0.624, 15.373], [8.228, 7.686, 14.862], [5.052, 4.578, 13.462], [2.17, 5.302, 16.776], [3.667, 3.875, 15.888], [0.995, 6.043, 13.498], [2.518, 6.616, 16.3], [9.733, 5.205, 12.368], [6.925, 1.142, 18.373], [4.06, 8.802, 10.456], [2.477, 4.469, 13.259], [6.248, 9.532, 18.109]]}, "run_times": ["melt and quench of 2 cells with the learned potential PET-MAD, 64 runs (164 atoms): 2,567 to 9,556 s each on 4 vCPUs (AMD EPYC, Intel Xeon).", "r²SCAN relaxation in VASP, 128 runs (164 atoms): 756 to 5,720 s each on 16 vCPUs (AMD EPYC, Intel Xeon).", "HSE06 single point in VASP, 4 runs (164 atoms): 1,456 to 2,248 s each on 16 vCPUs (AMD EPYC, Intel Xeon)."]}